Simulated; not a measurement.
{"formula": "LiY5Se8", "space_group": "F-43m", "property": "effective masses", "method": {"name": "r²SCAN+rVV10 without spin–orbit coupling or phonons, as the bare bands' conductivity masses, averaged over each edge's carriers at 300 K", "program": "The DFT code and BoltzTraP2 26.3.1", "known_error": "In our tests against HSE06 with spin–orbit coupling, r²SCAN's mean masses were 8% off for the electrons of 12 semiconductors and 13% off for the holes of nine, which were mostly too light."}, "notes": ["The distance to the next band is the least at one k-point, among the states within 0.1 eV of the edge.", "Spin–orbit coupling splits a degenerate valence top, and in our tests on nine cubic crystals made the holes' density-of-states mass 1.8 times lighter.", "The remaining notes are on the crystal's structure and ground state.", "The gap in r²SCAN+rVV10 is typically 20 to 30% too narrow, by our tests."], "values": {"electron_mass_mₑ": 0.54, "electron_density_of_states_mass_mₑ": 0.87, "effective_density_of_conduction_states_at_300_K_per_cm3": 2e+19, "conduction_bottom_at": "Γ", "distance_to_the_next_conduction_band_eV": 0.0, "hole_mass_mₑ": 1.7, "hole_density_of_states_mass_mₑ": 3.6, "effective_density_of_valence_states_at_300_K_per_cm3": 1.7e+20, "valence_top_at": "Γ", "distance_to_the_next_valence_band_eV": 0.0}, "structure": {"cell": {"a": 11.729}, "sites": [["Li", "4a", 0, 0, 0], ["Y", "4c", 0.25, 0.25, 0.25], ["Y", "16e", 0.63, 0.63, 0.63], ["Se", "16e", 0.3837, 0.3837, 0.3837], ["Se", "16e", 0.8704, 0.8704, 0.8704]], "relaxed_in": "r²SCAN+rVV10", "starting_structure": "a calculated one from the Alexandria database"}, "ground_state": {"method": "r²SCAN+rVV10", "program": "dft", "energy_above_hull_meV_per_atom": 66, "magnetic_order": "none"}, "notes_on_the_results": {"notes": ["Two bands meet at the conduction bottom, to within 5 meV.", "Three bands meet at the valence top, to within 5 meV."]}, "run_times": {"this_property": ["r²SCAN+rVV10 single point with band energies (14 atoms, 3×3×3 k-mesh, bands at 10 k-points): 29 s on 4 vCPUs (Intel Xeon).", "r²SCAN+rVV10 single point with band energies, 5 runs (14 atoms, 3×3×3 k-mesh): from 9 s (bands at 65 k-points) to 56 s (bands at 162 k-points) on 16 vCPUs, summing to 2.3 min.", "BoltzTraP2, band interpolation and Boltzmann transport (14 atoms, 7 bands, 238 irreducible k-points): 7 s on 4 vCPUs (Intel Xeon).", "Together these used 39 vCPU-minutes."]}}